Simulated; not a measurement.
{"material": "Fm-3m Pt(100) on Pnnm PtGe₂(101)", "family": "joints between two conductors", "design": {"substrate": "PtGe2", "film": "Pt", "fit": 1}, "method": "One abrupt interface between two stoichiometric slabs in vacuum, at 0 K, with the film strained to the substrate. Indices are on the axes of each space group's standard setting. Each crystal was relaxed beforehand in r²SCAN+rVV10 in VASP. The learned potential PET-MAD ranked its faces and endings, and with D3 chose the arrangement, and but for magnetic metals and some other magnets set the film's thinning and inner displacements and each slab's far face, which DFT holds as they are. r²SCAN+rVV10 in our DFT code (PAW, 480 eV, dipole correction) relaxed up to 6 Å on each side of the interface, and the same atoms of each slab alone, for up to three pairs of endings. The values are those of the pair with the highest work of separation less the cost of its two cuts, which is the potential's less what the bare slabs gain in DFT. That pair's bare substrate is then looked up in a table, made once beforehand, of the slabs that this library's calculations relaxed for the same cut of that face. The lowest in the same cell and on the same k-mesh is taken, unless one on another mesh, or in a smaller cell that tiles this one, is clearly lower. Any with more paired anions is passed over. The table's slab is run as it stands, in this cell and on this k-mesh, and here it's 0.11 J/m² lower than the search's own. So the work of separation, the substrate's bare levels and the contact potential are that slab's. The bare film is the search's own, and may not be its lowest.", "check_against_measurements": {"summary": "The works were compared with published values for 30 pairs. The 6 pairs of solid elements, whose values rest on estimated surface energies, were 0.27 J/m² off (root mean square), but the 24 of a metal on a carbide, nitride or boride, mostly measured as liquid drops and then raised by 28% (the median by which the solid metals' calculated surface energies exceed their liquids' measured surface tensions), were 1.3 J/m² too high on average, and their differences hardly beat predicting none (1.15 against 1.26 J/m²). The work functions of 41 faces, nearly all of elements, were 0.31 eV off, and 0.11 eV too low on average. Works between other compounds, and the distance, are unchecked. About a fifth of the library was added after this comparison: most of its magnets, ordered alloys and semimetals, every crystal of over 24 atoms, and those with Pr, Nd or a noble gas.", "properties": {"work of separation": {"bar": "missed, with an error in a change of 1.18 J/m², against a bar of 0.45 and 1.44 for predicting no change", "least_change_taken_as_resolved": "1.45 J/m²"}, "contact potential": {"bar": "missed, with an error in a change of 0.41 eV, against a bar of 0.30 and 0.82 for predicting no change", "least_change_taken_as_resolved": "0.45 eV"}}}, "warnings": ["Nothing tests how far the two crystals would react in time, or whether this interface could be grown. Other faces, endings or oxygen contents can give very different values."], "caution": "Some of these results are doubtful; see the notes after them.", "substrate": {"formula": "PtGe2", "space_group": "Pnnm", "lattice_lengths_A": [5.759, 6.216, 2.939], "face": "(101)", "cells_in_the_ending": 1, "outer_planes_before_relaxing": "Ge₂, Pt₂ at 0.4 Å, Ge₂ at 0.9 Å, Ge₂ at 2.6 Å", "on_the_relaxed_bare_face": "each element's outermost atom lies at a depth of 0.0 Å for Pt and 0.0 Å for Ge", "bare_work_function_eV": 4.55}, "film": {"formula": "Pt", "space_group": "Fm-3m", "lattice_lengths_A": [3.935, 3.935, 3.935], "face": "(100)", "cells_in_the_ending": 1, "outer_planes_before_relaxing": "Pt, Pt at 2.0 Å", "note": "The lattice lengths are the unstrained crystal's, and the bare levels the strained film's.", "bare_work_function_eV": 5.8}, "fit": "5 cells of Pt(100) on 1 of PtGe₂(101), with [031] along [010], in 40.2 Å² and 60 atoms; the film is strained by +3.9% and −0.1% in the plane and −3.0% along its normal", "values": {"work_of_separation_J_per_m2": 3.56, "shortest_distance_across_A": 2.37, "contact_potential_eV": 1.25}, "standard_errors": {}, "definitions": {"work_of_separation_J_per_m2": "The energy to part the interface into two relaxed slabs, with the film still strained.", "shortest_distance_across_A": "The shortest distance between an atom of the substrate and one of the film.", "contact_potential_eV": "The film's work function less the substrate's, on the bare faces that join."}, "search": ["the learned potential PET-MAD, with D3's dispersion, relaxed 32 placings, and has a work of separation of 3.63 J/m² for this one, against its own bare slabs", "PtGe₂ ends, before relaxing and in one cell of its face, in Ge₂, Pt₂ at 0.4 Å, Ge₂ at 0.9 Å, Ge₂ at 2.6 Å"], "other_endings": [], "bonding": "shortest distance across 2.37 Å (Pt–Ge, the film's atom first); contacts within 1.17 times their covalent radii and 0.7 Å of both atoms' shortest: Pt–Ge 17.4 per nm² at 2.37–2.62 Å, Pt–Pt 10.0 per nm² at 2.79–2.90 Å", "structure": {"cell_A": [[6.216, 0.0, 0.0], [0.0, 6.465, 0.0], [0.0, 0.0, 35.84]], "symbols": "Ge Ge Pt Pt Ge Ge Ge Ge Pt Pt Ge Ge Ge Ge Pt Pt Ge Ge Ge Ge Pt Pt Ge Ge Ge Ge Pt Pt Ge Ge Pt Pt Pt Pt Pt Pt Pt Pt Pt Pt Pt Pt Pt Pt Pt Pt Pt Pt Pt Pt Pt Pt Pt Pt Pt Pt Pt Pt Pt Pt", "substrate_atoms": 30, "positions_from_the_learned_potential_A": [[2.3, 4.62, 6.65], [0.83, 1.39, 6.66], [0.06, 5.57, 7.01], [3.07, 2.34, 7.01], [3.97, 0.02, 7.13], [5.38, 3.25, 7.12], [2.3, 3.18, 9.18], [0.81, 6.41, 9.19], [6.2, 4.03, 9.53], [3.12, 0.8, 9.53], [3.92, 4.93, 9.92], [5.4, 1.7, 9.92], [2.32, 1.82, 11.71], [0.79, 5.05, 11.71], [0.0, 2.67, 12.15], [3.11, 5.9, 12.15], [3.9, 3.53, 12.58], [5.43, 0.29, 12.58], [2.31, 0.5, 14.33], [0.82, 3.68, 14.39], [0.01, 1.35, 14.68], [3.1, 4.6, 14.75], [3.94, 2.21, 15.11], [5.42, 5.43, 15.09], [2.33, 5.59, 17.14], [1.05, 2.28, 17.64], [0.07, 0.08, 17.14], [3.25, 3.26, 17.25], [3.99, 0.84, 17.7], [5.37, 4.33, 17.8], [3.22, 0.17, 29.19], [3.85, 2.11, 27.33], [3.22, 0.17, 25.43], [3.85, 2.11, 23.53], [3.2, 0.16, 21.59], [3.82, 2.16, 19.71], [4.47, 4.05, 29.19], [5.09, 5.99, 27.33], [4.47, 4.05, 25.43], [5.09, 5.99, 23.52], [4.45, 4.07, 21.62], [5.04, 5.97, 19.63], [0.74, 5.34, 29.19], [1.36, 0.81, 27.33], [0.74, 5.34, 25.43], [1.35, 0.81, 23.53], [0.75, 5.32, 21.6], [1.37, 0.77, 19.6], [1.98, 2.75, 29.19], [2.6, 4.69, 27.33], [1.98, 2.76, 25.43], [2.6, 4.7, 23.54], [1.98, 2.75, 21.64], [2.55, 4.73, 19.54], [5.71, 1.46, 29.19], [0.12, 3.4, 27.33], [5.71, 1.46, 25.43], [0.11, 3.4, 23.54], [5.69, 1.44, 21.62], [0.16, 3.32, 19.71]], "relaxed_positions_A": [[2.3, 4.62, 6.65], [0.83, 1.39, 6.66], [0.06, 5.57, 7.01], [3.07, 2.34, 7.01], [3.97, 0.02, 7.13], [5.38, 3.25, 7.12], [2.3, 3.18, 9.18], [0.81, 6.41, 9.19], [6.2, 4.03, 9.53], [3.12, 0.8, 9.53], [3.92, 4.93, 9.92], [5.4, 1.7, 9.92], [2.32, 1.82, 11.71], [0.79, 5.05, 11.71], [0.0, 2.67, 12.15], [3.11, 5.9, 12.15], [3.9, 3.53, 12.58], [5.43, 0.29, 12.58], [2.31, 0.49, 14.33], [0.8, 3.68, 14.39], [0.0, 1.37, 14.67], [3.09, 4.62, 14.74], [3.92, 2.23, 15.11], [5.43, 5.44, 15.11], [2.28, 5.59, 17.09], [1.04, 2.28, 17.64], [0.03, 0.1, 17.15], [3.23, 3.28, 17.23], [3.92, 0.85, 17.75], [5.29, 4.4, 17.89], [3.23, 0.2, 29.18], [3.86, 2.14, 27.33], [3.23, 0.2, 25.43], [3.86, 2.14, 23.54], [3.2, 0.2, 21.62], [3.85, 2.23, 19.74], [4.48, 4.08, 29.18], [5.1, 6.02, 27.33], [4.48, 4.08, 25.43], [5.1, 6.02, 23.54], [4.47, 4.1, 21.64], [5.04, 6.05, 19.68], [0.75, 5.38, 29.18], [1.37, 0.85, 27.33], [0.75, 5.38, 25.43], [1.36, 0.84, 23.54], [0.75, 5.36, 21.62], [1.38, 0.79, 19.61], [1.99, 2.79, 29.18], [2.61, 4.73, 27.33], [1.99, 2.79, 25.43], [2.61, 4.74, 23.55], [1.99, 2.8, 21.66], [2.55, 4.76, 19.56], [5.72, 1.5, 29.18], [0.13, 3.44, 27.33], [5.72, 1.5, 25.43], [0.12, 3.44, 23.55], [5.72, 1.48, 21.65], [0.2, 3.33, 19.69]], "largest_force_eV_per_A": 0.025}, "notes_on_the_results": {"warnings": ["Alone, the slab of PtGe₂ has rearranged, moving an atom of Ge by 1.6 Å. Its bare levels are that slab's, and the work is measured against it.", "The method joins the film to the table's slab again only where under 0.5 J/m² of work is left, so this joined cell is the search's own, and may not be the lowest. A lower one would have a higher work, and could have another line-up and dipole.", "The comparison with measurements had each search's own bare slabs and joined cell, so it doesn't test a work that is found this way."]}, "run_times": ["structure search with the learned potential PET-MAD and D3 (60 atoms): 91 s on 16 vCPUs (AMD EPYC).", "r²SCAN+rVV10 relaxation of a slab in our DFT code, 3 runs (30 to 60 atoms): 49 to 195 s each on 16 vCPUs (AMD EPYC, Intel Xeon).", "r²SCAN+rVV10 single point of a slab in our DFT code, 3 runs (30 to 60 atoms): 25 to 182 s each on 16 vCPUs (AMD EPYC).", "r²SCAN+rVV10 single point of the table's slab in our DFT code (30 atoms): 66 s on 16 vCPUs (Intel Xeon)."]}